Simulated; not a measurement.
{"film": "amorphous In–Zn oxide (In:Zn = 1:2)", "defect": "an oxygen vacancy", "method": "Plane-wave PAW DFT in VASP 6.6.1, with the potentials In_d, Ga_d_GW, Zn, O and H, at 450 eV, in a periodic amorphous cell of about 72 metal atoms, made self-consistent at the one k-point (¼, ¼, ¼). Each run begins with a rough one in PBEsol, which in a charged cell gives a BRMIX warning, as it starts from neutral atoms. Every run is a single point at a structure that r²SCAN relaxed in our DFT code, in a cell that a learned potential had quenched. A defect's structure is a minimum from a search about one site. It needn't be the lowest there, nor its charge the stable one. The cell has one defect for about 100 O, and a uniform background cancels any charge. Its O are matched to the perfect film's by the least movement, which also names any vacant site, and a distance from the defect is from the nearest of that site and its H. r²SCAN and LAK are meta-GGAs, and HSE06 is a screened hybrid. A shift is a core electron's binding energy, as XPS sees it, less its element's mean in the perfect cell. An initial-state shift has no hole, and is that of the depth of r²SCAN's 1s level, for the metals too. A shift with the hole comes from the cost in total energy of taking an electron from one atom's O 1s, In 3d, Ga 2p or Zn 2p shell and out of the cell, while the valence electrons relax, without spin, and the atoms and the other core electrons are held. That cost less the 1s level's depth is set against its mean over eight O, or two atoms of that metal, drawn at random from the perfect cell, and the difference is added to the initial-state shift. A defect's cell is aligned with the perfect one on the levels of the half of the atoms that lie furthest from the defect. The atoms described are any hydroxyl's O, the nearest metal to any H on metal and, where electrons are trapped, the nearby metal or pair of metals whose spheres gain most s electrons in r²SCAN. Beside an H, those must also match the metals that hold the electrons in our DFT code. If that leaves no O or no metal, the most changed one is added, which is that within 4 Å whose 1s level the defect moves most, up or down. In, Ga and Zn count as bonded to O within 2.65, 2.35 and 2.5 Å, and to H within 2.45, 2.2 and 2.25, and H to O within 1.3.", "film's_making": "The film is modelled by 7 cubic, periodic and stoichiometric cells of 156 atoms, with no surface and no hydrogen of their own. A learned potential cooled each from a melt, at 10 K/ps from 1,900 to 700 K, at no pressure. 1 more of this film's cells was dropped for beginning to crystallise. r²SCAN relaxed the cells to zero pressure, though a cube keeps a shear stress of about 1 GPa, and aged them: it put a vacancy (neutral, and +2) or a proton at each O, or a hydride beside each metal atom, relaxed, undid that and relaxed again, and kept any form that was over 0.04 eV lower with no O–O or metal–metal bond. A wider search can still find lower ones. A sputtered or ALD film isn't made so, and its structure may differ.", "known_errors": "An initial-state shift can have the wrong sign beside a defect: in our first 450 or so defects, r²SCAN's hole added 0.4 to 1.0 eV at a hydroxyl, and took 0.3 to 1.0 eV from a metal with trapped electrons, 0.2 ± 0.1 from a hydride's metal and 0.1 ± 0.2 from an O beside a vacancy. Beside a charged defect that was alone, with no free carriers, the shifts would be roughly 0.2 eV higher for each positive charge and lower for each negative one, which can be 100% of them, and that isn't added. The few drawn atoms leave the zero of the shifts with a hole unsure by about 0.04 eV, or 8% of a shift of 0.5 eV. In five defects' cells, a cutoff of 600 eV or four k-points moved r²SCAN's shifts by at most 0.01 eV, or 2% of their mean size. Between gases, such shifts were within about 5% of those of PySCF with all electrons, though each metal had only two or three gases. No larger cell was tried, and no second code has repeated a film.", "lab_check": "Against hydroxyls' measured O 1s shifts in eight crystalline hydroxides and oxyhydroxides, r²SCAN's were 14% (0.16 eV) off on average, mostly too small, which passes our bar of 25%. LAK's and HSE06's were 12% off. In amorphous InGaZnO₄, ZnGa₂O₄ and ZnAl₂O₄, seven separations of O 1s from a metal's line, less the same in that metal's own oxide, were 92% (0.23 eV) off in r²SCAN, which misses that bar, though the sources themselves scatter by 0.1 to 0.3 eV. The shifts of metal–metal bonds in GaSe and InSe had the right sign and were 33% too small, but are too few for a test. No shift at a vacancy or a hydride was checked.", "series": "XPS shifts: oxygen vacancies in amorphous In–Zn oxide (In:Zn = 1:2)", "cell": {"name": "cell 7, site 108", "atoms_with_no_defect": "In24 Zn48 O84", "side_Å": 12.44, "film's_density_g/cm³": 6.17}, "charge": "+2", "metals_about_the_vacant_site_in_the_perfect_film": "InZn3", "atoms_within_4_Å_of_the_defect_or_described_below,_by_their_numbers_in_this_cell,_xyz_in_Å": "the vacant site: 0.00 0.00 0.00; Zn 30: 1.69 -0.22 1.28; Zn 31: -1.60 0.22 1.69; O 140: 0.38 0.57 2.28; In 4: 1.13 1.80 -1.46; O 88: 2.49 0.64 -0.34; O 105: -2.64 1.12 0.32; Zn 68: -0.40 -1.70 -2.33; Zn 35: -2.36 0.69 -1.57; O 146: -0.83 1.75 -2.20; O 141: 0.77 -0.30 -2.89; O 98: -2.22 -1.13 -2.09; O 149: -2.15 -1.64 2.12; O 82: 2.98 -1.51 1.15; O 127: 0.33 -3.34 -1.60", "about_this_form": ["The perfect film here is a lower form of the cell, to which the search for this defect led, though the drawn atoms are the first form's."], "atoms": [{"line": "O 1s of atom 140", "is": "the most changed O within 4 Å", "neighbours_(and_how_many_O_each_metal_has)": "Zn at 1.83 Å (3 O), Zn at 2.07 Å (4 O), Zn at 2.08 Å (4 O), Zn at 2.09 Å (4 O)", "from_the_defect_Å": 2.38, "in_the_perfect_film": "Zn at 1.92 Å (4 O), Zn at 1.98 Å (4 O), Zn at 1.98 Å (4 O), Zn at 1.99 Å (4 O)", "moved_from_there_Å": 1.23, "initial-state_shift_in_r²SCAN_eV": 0.59, "of_which_the_change_from_the_perfect_film_eV": 0.38, "shift_with_the_hole_eV": {"r²SCAN": 0.57, "LAK": 0.56, "HSE06": 0.6}}, {"line": "Zn 2p of atom 30", "is": "the most changed metal within 4 Å", "neighbours": "O at 1.83, 1.83 and 2.00 Å; nearest metal Zn at 2.98 Å", "from_the_defect_Å": 2.14, "in_the_perfect_film": "O at 1.88, 1.92, 1.93 and 2.23 Å; nearest metal In at 3.11 Å", "moved_from_there_Å": 0.27, "initial-state_shift_in_r²SCAN_eV": 1.07, "of_which_the_change_from_the_perfect_film_eV": 0.98, "shift_with_the_hole_eV": {"r²SCAN": 0.82, "LAK": 0.81, "HSE06": 0.9}}], "other_atoms_within_4_Å": {"columns": "the atom (and its neighbours), its distance from the defect in Å, its initial-state shift in r²SCAN, and the change in that from the perfect film, in eV", "rows": ["Zn 31 (4 O) 2.34 0.42 0.32", "In 4 (5 O, was 6 O) 2.57 0.45 0.17", "O 88 (In2Zn2, was In2Zn3) 2.59 0.58 0.34", "O 105 (In2Zn2) 2.88 0.35 0.20", "Zn 68 (4 O) 2.91 0.31 0.20", "Zn 35 (4 O) 2.92 0.05 -0.01", "O 146 (In2Zn2) 2.93 0.63 0.35", "O 141 (In2Zn2) 3.00 0.58 0.30", "O 98 (InZn3) 3.25 -0.04 -0.09", "O 149 (Zn4) 3.44 0.15 0.06", "O 82 (In2Zn) 3.53 0.06 0.33", "O 127 (InZn3) 3.72 0.21 -0.07"]}, "initial-state_shifts_in_r²SCAN_of_the_cell's_83_O": {"mean_change_from_the_perfect_film_of_the_9_within_4_Å_eV": 0.2, "greatest_eV": {"here": 0.82, "at_the_same_sites_in_the_perfect_film": 0.62}, "number_over_+0.8_eV": {"here": 1, "at_the_same_sites_in_the_perfect_film": 0}}, "rough_addition_to_the_shifts_beside_the_defect_if_it_were_alone,_with_no_background_or_free_carriers,_as_a_point_charge_in_the_film's_calculated_static_permittivity_eV": 0.38, "mean_seconds_for_one_hole_on_16_vCPUs,_with_the_last_two_starting_from_r²SCAN's_orbitals": {"the start in PBEsol": 203, "r²SCAN": 387, "LAK": 365, "HSE06": 1983}, "run_times": ["r²SCAN ground state, with core levels and field gradients, in VASP, 2 runs (155 to 156 atoms): 452 to 521 s each on 16 vCPUs (Intel Xeon).", "single points with a core hole in r²SCAN, then LAK, then HSE06, in VASP, 2 runs (155 atoms): 2,214 to 3,667 s each on 16 vCPUs (AMD EPYC, Intel Xeon).", "LAK ground state, with core levels and field gradients, in VASP (155 atoms): 661 s on 16 vCPUs (AMD EPYC).", "HSE06 ground state, with core levels and field gradients, in VASP (155 atoms): 1,714 s on 16 vCPUs (Intel Xeon)."]}